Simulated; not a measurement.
{"formula": "Pt2NiAl", "space_group": "I4/mmm", "property": "magnetic ground state among collinear orders", "method": {"name": "r²SCAN", "program": "dft", "known_error": "On metals of V to Ni other than oxides and halides in our tests, it told rightly whether a magnet has a net moment or is an antiferromagnet in 82 of 96, made strong magnets' net moments 14% too large on average, and gave moments to 13 of 22 that have no magnetic order. Its competing phases and elements may have used any of our builds. Put on one zero, their energies agreed within 0.13 meV per atom in nine of ten, but about one magnetic run in fifty ended in another state."}, "notes": ["The moments are spins alone, and a site's is that within a sphere whose radius is about 0.4 of its atom's shortest bond.", "The values with spin–orbit coupling rest on a further run, with no atom moved and the spins started along c. All the others leave it out.", "Moments that are too large can reverse the polarisation's sign, as they do in iron.", "In our tests r²SCAN made most magnetic metals' net moments too large, a few by over half. A weak moment can be several times too large, and even a large one may not be real."], "caution": "Some of these results are doubtful; see the notes after them.", "values": {"magnetic_order": "ferromagnetic", "kind_of_order_is_decided_in_this_method": false, "net_moment_μB_per_formula_unit": 0.97, "magnetisation_T": 0.21, "site_moments_μB": {"Pt": 0.11, "Ni": 0.8}, "spin_polarisation_at_fermi_level_percent": -56, "with_spin_orbit": {"sizes_of_spin_moments_μB": {"Ni": 0.78}, "net_spin_moment_μB_per_formula_unit": 0.94}, "without_it_on_the_same_k_points": {"sizes_of_spin_moments_μB": {"Ni": 0.8}, "net_spin_moment_μB_per_formula_unit": 0.96}, "list_of_orders_from_another_structure_or_filling": [{"order": "spins opposed in half of the Ni–Ni pairs at 3.94 Å, 1/4 at 4.48 Å and none at 7.03 Å", "energy_meV_per_magnetic_atom": -17.4}, {"order": "spins opposed in half of the Ni–Ni pairs at 3.94 Å, half at 4.48 Å and all at 7.03 Å", "energy_meV_per_magnetic_atom": -13.9}, {"order": "spins opposed in all of the Ni–Ni pairs at 3.94 Å, half at 4.48 Å and none at 7.03 Å", "energy_meV_per_magnetic_atom": -11.7}, {"order": "spins opposed in half of the Ni–Ni pairs at 3.94 Å, half at 4.48 Å and none at 7.03 Å", "energy_meV_per_magnetic_atom": -9.8}, {"order": "parallel spins", "energy_meV_per_magnetic_atom": 0}]}, "structure": {"cell": {"a": 3.937, "c": 7.042}, "sites": [["Pt", "4d", 0, 0.5, 0.25], ["Ni", "2a", 0, 0, 0], ["Al", "2b", 0, 0, 0.5]], "relaxed_in": "r²SCAN", "starting_structure": "a calculated one from the Alexandria database"}, "ground_state": {"method": "r²SCAN", "program": "dft", "energy_above_hull_meV_per_atom": 24}, "notes_on_the_results": {"notes": ["By their coarse meshes of k-points, the list's energies can be several meV off.", "The runs in the list of orders had another structure, spin state or filling of the orbitals than the ground state, so their energies don't measure the coupling of its spins.", "The polarisation is averaged over about 0.1 eV, and is negative since it favours the minority spin.", "The crystal lies 24 meV per atom above another structure of this formula, one from Alexandria in space group P4/mmm.", "The magnetic order is undecided, since an order that lay near or below parallel spins in rougher runs has no final run on this structure. The values are for the lowest that has one.", "This is the lowest state found from ten collinear starts. The list's distances and energies, per Ni, are from rougher runs with fewer k-points, on the structure to which parallel spins first relaxed. With the two compared states relaxed and with the full k-points, the best other state (spins opposed in half of the pairs at 3.94 Å, half at 4.48 Å and all at 7.03 Å) lies 5.4 meV per Ni higher. The list leaves out further states, from +3.3 up.", "Parallel spins gain 22 meV per Ni by a distortion that changes the crystal's symmetry, to which an opposed order led.", "A distortion to a lower symmetry strains the crystal by up to 0.4% and shifts atoms by up to 0.02 Å, which is averaged out in the structure that is given.", "Another order, which lay 9.8 meV per Ni below parallel spins in the rougher runs, has no final run on this state's structure. So their lead may be smaller."]}}